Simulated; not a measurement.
{"formula": "AgAlSeS", "space_group": "Cc", "property": "orbital make-up of the electronic states", "method": {"name": "r²SCAN, with Löwdin's projections of the states", "program": "our DFT code", "known_error": "In our tests on 61 crystals, our DFT code and VASP agreed within 0.05 eV on a centre and 1 point on a share nine times in ten, but another choice of orbitals often changes a share by 10 to 60% of itself, and typically moves a centre by 0.1 eV, or by 0.3 for an early metal's d and 0.7 for a metal's p."}, "notes": ["Our DFT code projects the states on free atoms' orbitals, made orthogonal by Löwdin's method, and our own script averages over energy, so counts and shares are approximate.", "A shell's centre is the mean energy of the middle 80% of its filled states, over all its element's atoms, and its marks are the means around their 10% and 90% points. Its count includes its share of the bonds, so a formally empty shell has one too.", "Energies are from the valence-band top, and states are counted down to −12 eV, or −17 for Al 3p, Se 4p and S 3p. A shell may have gaps between its marks, so its centre is a mean and needn't be a level. Weight in a distant band can pull a mark far out, and the centre too.", "The shares of the highest filled and the lowest empty state are means over any states that are degenerate with them. Those within 0.3 eV can differ, since a flatter band nearby can outweigh that state.", "These states are calculated without spin–orbit coupling, which would split Se 4p.", "The remaining notes are on the crystal's structure and ground state.", "r²SCAN puts Cu's and Ag's filled d levels too high, so such a compound's gap is typically 0.6 to 1.1 eV too narrow, and can close."], "caution": "Some of these results are doubtful; see the notes after them.", "structure": {"cell": {"a": 8.291, "b": 8.303, "c": 6.678, "beta": 127.37}, "sites": [["Ag", "4a", 0, 0.1411, 0], ["Al", "4a", 0.0155, 0.3801, 0.5005], ["Se", "4a", 0.1541, 0.1401, 0.7466], ["S", "4a", 0.1167, 0.4012, 0.2538]], "relaxed_in": "r²SCAN", "starting_structure": "a calculated one, made by putting other elements into a structure from the Materials Project or the Crystallography Open Database and relaxing it with the learned potential PET-OMat"}, "values": {"filled_shells": {"Ag 4d": {"electrons_per_atom": 9.9, "centre_eV": -2.8, "lower_mark_eV": -4.0, "upper_mark_eV": -1.0}, "Al 3p": {"electrons_per_atom": 1.6, "centre_eV": null, "lower_mark_eV": null, "upper_mark_eV": -1.7}, "Se 4p": {"electrons_per_atom": 4.8, "centre_eV": -2.55, "lower_mark_eV": -4.9, "upper_mark_eV": -0.4}, "S 3p": {"electrons_per_atom": 4.8, "centre_eV": -3.19, "lower_mark_eV": -5.5, "upper_mark_eV": -0.7}}, "shares_within_0.3_eV_of_the_valence_band_top_percent": {"Se 4p": 45, "Ag 4d": 27, "S 3p": 21, "Al 3p": 3, "the rest": 4}, "shares_within_0.3_eV_of_the_conduction_band_bottom_percent": {"Se 4p": 3, "S 3p": 2, "Ag 4d": 1, "the rest": 94}, "shares_of_the_highest_filled_state_percent": {"Se 4p": 41, "S 3p": 29, "Ag 4d": 27, "Al 3p": 1, "the rest": 3}, "shares_of_the_lowest_empty_state_percent": {"the rest": 99}}, "ground_state": {"method": "r²SCAN", "program": "our DFT code", "energy_above_hull_meV_per_atom": 4, "magnetic_order": "none"}, "notes_on_the_results": {"notes": ["Part of Al 3p lies far down, among the s bands, which pull its lower mark down to −13.0 eV, and can pull its centre too, which comes out at −6.32 eV, so neither is given as a value.", "The rest of the states lies in shells that aren't named, such as most elements' outer s, or in no orbital, as between the atoms. At the conduction-band bottom it is so large that the named shells are a poor description. Most metals' empty p shells aren't projected on, so their neighbours' counts and shares take in part of that weight."]}, "run_times": {"this_property": ["Our DFT code, r²SCAN single point with density of states (8 atoms, 5×5×5 k-mesh, 11×11×11 k-mesh for the density of states): 28 s on 16 vCPUs (AMD EPYC)."]}}